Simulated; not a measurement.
{"formula": "WC", "space_group": "P-6m2", "property": "phonon-limited electrical resistivity", "method": {"name": "Harmonic phonons and their coupling to the electrons by linear response in r²SCAN, without spin–orbit coupling, and then the Boltzmann equation, whose result our own script scales to the converged plasma energy", "program": "dft", "known_error": "In our tests it gave 0.35 to 1.6 times the measured resistivities of 37 compounds, and typically 0.85 times."}, "notes": ["The mesh of phonons stands for a supercell 12 Å wide. The electrons' smearing of 0.4 eV, with which the phonons were calculated, can hide a weak charge-density wave.", "The resistivity that is given without an axis is the inverse of the conductivity's mean over directions, the mean free path is a mean too, and the plasma energy a root mean square.", "Spin–orbit coupling is left out, which may matter with W.", "In our tests on 20 superconductors, λ in r²SCAN was typically 1.5 times the value inferred from experiment."], "structure": {"cell": {"a": 2.912, "c": 2.836}, "sites": [["W", "1a", 0, 0, 0], ["C", "1d", "1/3", "2/3", 0.5]], "relaxed_in": "r²SCAN", "starting_structure": "a measured one from the Crystallography Open Database"}, "values": {"resistivity_300K_microohm_cm": 13, "resistivity_by_axis_300K_microohm_cm": {"a": 13, "c": 13}, "resistivity_rise_300K_percent_per_K": 0.53, "resistivity_77K_microohm_cm": 0.82, "resistivity_of_8nm_wire_along_best_of_three_axes_300K_microohm_cm": 40, "current_weighted_mean_free_path_300K_nm": 25, "drude_lifetime_300K_fs": 39, "electronic_thermal_conductivity_by_wiedemann_franz_300K_W_per_m_K": 57, "plasma_energy_eV": 3.1, "root_mean_square_fermi_speed_1e6_m_per_s": 0.54, "states_of_both_spins_at_fermi_level_per_eV_per_atom": 0.14, "electron_phonon_coupling_lambda": 0.16, "transport_electron_phonon_coupling": 0.16, "phonon_energy_below_which_half_of_the_transport_coupling_lies_meV": 66}, "measured": ["Measured: resistivity 19.2 μΩ cm (WC type).", "Measured: resistivity 19.2 μΩ cm (printed as conductivity).", "Measured: resistivity 19 μΩ cm.", "Measured: resistivity 20 μΩ cm (hexagonal, 293 K).", "Measured: resistivity 20 μΩ cm (298 K).", "Measured: resistivity 20 μΩ cm (δ-WC, hexagonal)."], "ground_state": {"method": "r²SCAN", "program": "dft", "energy_above_hull_meV_per_atom": 0, "magnetic_order": "none"}, "notes_on_the_results": {"notes": ["In μΩ cm, the resistivity is 1207 times the transport coupling, λ_tr, over the square of the plasma energy in eV, times 0.70 for how fully 300 K excites the phonons, and times 0.91 for the rest: the current favours the states that scatter least, and the bands change within kT of the Fermi level. The rise with temperature and the value at 77 K are by Ziman's formula, which at 77 K lay 10 to 80% above the full Boltzmann equation in our tests.", "The wire is a square one along c, the best of three directions at right angles, whose walls scatter every electron diffusely.", "The mean free path isn't scaled to the converged plasma energy, and its convergence with the mesh for the Fermi surface wasn't checked. With an eighth of the points on the mesh for the Fermi surface, the resistivity comes out within 1%, and the wire's differs by 5%. The full mesh's density of states is within 3% of the converged one. The phonons' own mesh wasn't refined. The phonons were calculated directly at only some of the wavevectors that would double the primitive cell, so an instability there could be missed. They are only interpolated at q = (0, 0, 0.5) and q = (0.5, 0, 0.5) in the reciprocal axes of the cell that is given."]}, "run_times": {"this_property": ["r²SCAN single point (2 atoms, 8×8×8 k-mesh): 1 s on 4 vCPUs (AMD EPYC).", "r²SCAN relaxation, 2 runs (2 atoms, 4 steps): 15 s (23×23×23 k-mesh) and 23 s (5,202 k-points) on 4 vCPUs (AMD EPYC).", "r²SCAN DFPT electron–phonon coupling with its ground state, Boltzmann resistivity and Eliashberg equations (2 atoms, 2,160 k-points, 80-point q-mesh, 80,000-point fine k- and q-mesh): 13 min on 16 vCPUs (Intel Xeon).", "Together these used 3.6 vCPU-hours."]}}